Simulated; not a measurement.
{"formula": "Rb2Tl2Te3", "space_group": "C2/m", "property": "orbital make-up of the electronic states", "method": {"name": "r²SCAN+rVV10, with Löwdin's projections of the states", "program": "our DFT code", "known_error": "In our tests on 61 crystals, our DFT code and VASP agreed within 0.05 eV on a centre and 1 point on a share nine times in ten, but another choice of orbitals often changes a share by 10 to 60% of itself, and typically moves a centre by 0.1 eV, or by 0.3 for an early metal's d and 0.7 for a metal's p."}, "notes": ["Our DFT code projects the states on free atoms' orbitals, made orthogonal by Löwdin's method, and our own script averages over energy, so counts and shares are approximate.", "A shell's centre is the mean energy of the middle 80% of its filled states, over all its element's atoms, and its marks are the means around their 10% and 90% points. Its count includes its share of the bonds, so a formally empty shell has one too.", "Energies are from the Fermi level, and states are counted down to −17 eV. A shell may have gaps between its marks, so its centre is a mean and needn't be a level. Weight in a distant band can pull a mark far out, and the centre too.", "Densities of states are of both spins, and are converged to about 5%, except beside narrow peaks and in dips. Those at the Fermi level are averaged over about 0.1 eV, so beside a steep edge they take in its tail.", "The empty d shell of Rb isn't projected on, though those of Ca, Sr and Ba are. So the other atoms' figures take in part of that weight, and can read up to about a fifth higher than they would beside one of those three.", "The rest of the states lies in shells that aren't named, such as most elements' outer s, or in no orbital, as between the atoms. Most metals' empty p shells aren't projected on, so their neighbours' counts and shares take in part of that weight.", "These states are calculated without spin–orbit coupling, which would split Rb 4p, Te 5p and Tl 6p."], "caution": "The crystal's structure or ground state is in some doubt; see the notes after the results.", "structure": {"cell": {"a": 15.885, "b": 4.658, "c": 9.548, "beta": 121.42}, "sites": [["Rb", "4i", 0.4629, 0, 0.2529], ["Tl", "4i", 0.1965, 0, 0.2989], ["Te", "2a", 0, 0, 0], ["Te", "4i", 0.1579, 0, 0.5945]], "relaxed_in": "r²SCAN+rVV10", "starting_structure": "a calculated one from the Alexandria database"}, "values": {"filled_shells": {"Rb 4p": {"electrons_per_atom": 6.0, "centre_eV": -11.61, "lower_mark_eV": -11.8, "upper_mark_eV": -11.4}, "Tl 6s": {"electrons_per_atom": 1.6, "centre_eV": -5.57, "lower_mark_eV": -8.4, "upper_mark_eV": -1.3}, "Tl 6p": {"electrons_per_atom": 1.4, "centre_eV": null, "lower_mark_eV": null, "upper_mark_eV": -1.4}, "Te 5s": {"electrons_per_atom": 1.8, "centre_eV": -10.57, "lower_mark_eV": -12.0, "upper_mark_eV": -8.1}, "Te 5p": {"electrons_per_atom": 4.6, "centre_eV": -1.79, "lower_mark_eV": -4.3, "upper_mark_eV": -0.7}}, "states_at_the_fermi_level_per_eV_per_atom": 0.02, "mean_states_per_eV_per_atom_in_ranges_from_the_fermi_level": {"−1.5 to 0 eV": 0.63, "−0.3 to 0 eV": 0.23, "0 to 0.3 eV": 0.032, "0 to 1.5 eV": 0.19}, "shares_at_the_fermi_level_percent": {"Te 5p": 68, "Tl 6s": 20, "Tl 6p": 5, "Te 5s": 2, "the rest": 4}, "states_at_the_fermi_level_per_eV_per_atom_of_its_element": {"Tl 6s": 0.014, "Tl 6p": 0.004, "Te 5s": 0.001, "Te 5p": 0.032}}, "ground_state": {"method": "r²SCAN+rVV10", "program": "our DFT code", "energy_above_hull_meV_per_atom": 59, "magnetic_order": "none"}, "notes_on_the_results": {"notes": ["Part of Tl 6p lies far down, among the s bands, which pull its lower mark down to −10.8 eV, and can pull its centre too, which comes out at −3.84 eV, so neither is given as a value.", "Within 1.5 eV of the Fermi level the density of states, per eV and atom and averaged over about 0.1 eV, is highest (1.53) at −1.20 eV. It stays above half of that from −2.53 to −1.07 eV, which reaches beyond those 1.5 eV. Within 1.5 eV of the Fermi level it is lowest (0.001) at the upper end of that range.", "The remaining notes are on the crystal's structure and ground state.", "The ground state's bands, in r²SCAN+rVV10, touch or overlap only slightly, and that functional can close a real gap."]}, "run_times": {"this_property": ["Our DFT code, r²SCAN+rVV10 single point with density of states (7 atoms, 7×7×7 k-mesh, 16×16×16 k-mesh for the density of states): 2.3 min on 16 vCPUs (Intel Xeon)."]}}